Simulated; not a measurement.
{"formula": "SiO2", "space_group": "C222", "property": "band gap under pressure", "method": {"name": "r²SCAN, from cells of slightly less and more volume with the shape and atoms relaxed, at 0 K", "program": "dft", "known_error": "In our tests of r²SCAN on nine mostly stiff crystals without moments, the gap's dE/d ln V was on average 1.0 eV from the measured one and its dE/dP 7 meV per GPa, though a soft crystal's error per GPa can be many times that."}, "notes": ["The remaining notes are on the crystal's structure and ground state.", "The gap in r²SCAN is typically 20 to 30% too narrow, by our tests."], "caution": "Some of these results are doubtful; see the notes after them.", "structure": {"cell": {"a": 16.459, "b": 20.191, "c": 5.041}, "sites": [["Si", "8l", 0.0927, 0.1204, 0.5584], ["Si", "8l", 0.0922, 0.2782, 0.5646], ["Si", "8l", 0.1857, 0.0756, 0.0547], ["Si", "8l", 0.1883, 0.3113, 0.066], ["O", "4e", 0.2106, 0, 0], ["O", "4h", 0, 0.0998, 0.5], ["O", "4h", 0, 0.2988, 0.5], ["O", "4k", 0.25, 0.25, 0.0344], ["O", "8l", 0.1037, 0.1994, 0.5276], ["O", "8l", 0.1135, 0.3008, 0.8631], ["O", "8l", 0.1136, 0.0984, 0.8575], ["O", "8l", 0.1535, 0.0836, 0.3556], ["O", "8l", 0.1536, 0.3152, 0.3643], ["O", "8l", 0.2348, 0.3796, 0.0033]], "relaxed_in": "r²SCAN", "starting_structure": "a calculated one from the Materials Project"}, "values": {"gap_slope_with_pressure_meV_per_GPa": null, "gap_slope_with_log_volume_eV": null, "least_direct_gap_slope_with_log_volume_eV": null, "hydrostatic_bulk_modulus_GPa": 18.8}, "measured": ["Measured on SiO2 (rutile type, P42/mnm): bulk modulus 306 GPa (single crystal, Brillouin scattering).", "Measured on SiO2 (amorphous, silica glass): bulk modulus 37 GPa.", "Measured on SiO2 (amorphous): bulk modulus 36 GPa."], "ground_state": {"method": "r²SCAN", "program": "dft", "energy_above_hull_meV_per_atom": 13, "band_gap_eV": 6.55, "magnetic_order": "none"}, "notes_on_the_results": {"notes": ["With 2% less and more volume (steps of 0.02 in ln V), and the shape and atoms relaxed, the pressure changes by +0.38 and −0.37 GPa, which is a bulk modulus of 18.8 GPa. Each 1% of volume changes a by 0.25%, b by 0.25% and c by 0.50%.", "The r²SCAN gap changes by +52 meV when squeezed and by −64 meV when stretched. Those make no single slope. The squeezed side alone gives a dE/d ln V of −2.60 eV and the stretched side −3.21, and neither counts as a result.", "The least direct gap changes by +59 meV when squeezed and by −73 meV when stretched. Those make no single slope. The squeezed side alone gives a dE/d ln V of −2.94 eV and the stretched side −3.65, and neither counts as a result.", "The remaining notes are on the crystal's structure and ground state.", "The crystal lies 13 meV per atom above another structure of this formula, a measured one (COD 9005017) in space group P3_221."]}, "run_times": {"this_property": ["r²SCAN relaxation in a fixed cell, 8 runs (48 atoms, 48 k-points): from 49 s (3 steps) to 99 s (6 steps) on 16 vCPUs (AMD EPYC), summing to 8.5 min.", "r²SCAN single point with band energies, 3 runs (48 atoms, 12 k-points): from 21 s (bands at 15 k-points) to 22 s (bands at 16 k-points) on 16 vCPUs (AMD EPYC), summing to 65 s.", "Together these used 2.6 vCPU-hours."]}}